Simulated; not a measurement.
{"formula": "AuS2Cl2", "space_group": "P-1", "property": "effective masses", "method": {"name": "r²SCAN+rVV10 without spin–orbit coupling or phonons, as the bare bands' conductivity masses, averaged over each edge's carriers at 300 K", "program": "The DFT code and BoltzTraP2 26.3.1", "known_error": "In our tests against HSE06 with spin–orbit coupling, r²SCAN's mean masses were 8% off for the electrons of 12 semiconductors and 13% off for the holes of nine, which were mostly too light."}, "notes": ["A carrier's mass is the harmonic mean over directions.", "The distance to the next band is the least at one k-point, among the states within 0.1 eV of the edge.", "Spin–orbit coupling on its heavy atoms can change the masses markedly.", "Coordinates of k are in the reciprocal axes of the conventional cell."], "caution": "The crystal's structure or ground state is in some doubt; see the notes after the results.", "values": {"electron_mass_mₑ": 1.4, "electron_masses_by_direction_mₑ": {"at 18° from [111]": 0.65, "at 23° from [1−11]": 1.8, "at 13° from [110]": 15}, "electron_density_of_states_mass_mₑ": 3.7, "effective_density_of_conduction_states_at_300_K_per_cm3": 1.8e+20, "conduction_bottom_at": "near k = (−0.39, 0.06, 0.23)", "distance_to_the_next_conduction_band_eV": 0.13, "hole_mass_mₑ": 0.84, "hole_masses_by_direction_mₑ": {"at 14° from [011]": 0.33, "at 22° from [1−11]": 2.9, "at 12° from the normal to the bc plane": 4.3}, "hole_density_of_states_mass_mₑ": 1.4, "effective_density_of_valence_states_at_300_K_per_cm3": 4.4e+19, "valence_top_at": "Γ", "distance_to_the_next_valence_band_eV": 0.28}, "structure": {"cell": {"a": 6.133, "b": 6.311, "c": 7.86, "alpha": 95.19, "beta": 114.05, "gamma": 109.93}, "sites": [["Au", "2i", 0.1977, 0.3407, 0.0201], ["S", "2i", 0.0746, 0.0977, 0.4159], ["S", "2i", 0.2199, 0.0326, 0.8463], ["Cl", "2i", 0.1829, 0.6597, 0.2243], ["Cl", "2i", 0.4316, 0.6478, 0.7286]], "relaxed_in": "r²SCAN+rVV10", "starting_structure": "a calculated one from the Alexandria database"}, "ground_state": {"method": "r²SCAN+rVV10", "program": "dft", "energy_above_hull_meV_per_atom": 0, "magnetic_order": "none"}, "notes_on_the_results": {"notes": ["The remaining notes are on the crystal's structure and ground state.", "In our tests on compounds of Rh, Ir, Pd, Pt or Au with oxygen or a halogen, so narrow a gap in r²SCAN+rVV10 was typically 45 to 65% narrower than HSE06's, which may itself be too wide."]}, "run_times": {"this_property": ["r²SCAN+rVV10 single point with band energies, 6 runs (10 atoms, 100 k-points): from 8 s (bands at 1 k-point) to 16 s (bands at 285 k-points) on 16 vCPUs, summing to 69 s.", "BoltzTraP2, band interpolation and Boltzmann transport (10 atoms, 4 bands, 621 irreducible k-points): 9 s on 4 vCPUs (AMD EPYC).", "Together these used 19 vCPU-minutes."]}}